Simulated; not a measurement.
{"formula": "K2Mg2AsP", "space_group": "P4mm", "property": "point defect", "of": {"defect": "P on As's site"}, "method": {"name": "HSE06 supercell at one k-point, with the atoms held where r²SCAN+rVV10 left them after a search in PBEsol, and corrected for its size", "program": "VASP 6.6.1, with our DFT code for the band gap and the permittivities, and pydefect 0.10.1 for the correction"}, "notes": ["Charges from +2 to −2 were calculated, in a supercell of 48 atoms whose images lie 11.8 Å apart. There, at one mean-value k-point, away from Γ, VASP relaxed 16 defect structures with PBEsol, and then, with r²SCAN+rVV10, the best at each charge that the defect held. A relaxation stops, often at its first step in the second functional, once it is predicted to gain under 4 meV more in the first or 8 meV in the second, and that gain is counted. One that runs out of steps may have up to 50 meV left. The size correction (after Kumagai and Oba) uses a static permittivity of 8.2 to 11.2 by axis.", "VASP then ran HSE06 on one of the defect's structures and on the perfect cell, with the atoms held. Those are the states that were stable in r²SCAN or might become so, and the hybrid hasn't tested any other charge. The valence-band top is the perfect cell's highest level, moved by r²SCAN's step from its k-point to the true top, and the gap of 2.3 eV is HSE06's by our DFT code.", "An electron that might trap itself beside it wasn't sought. Only the nearest neighbours are listed, so longer bonds may be left out.", "The remaining notes are on the crystal's structure and ground state.", "The gap in r²SCAN+rVV10 is typically 20 to 30% too narrow, by our tests."], "values": {"host_band_gap_eV": 2.27, "stable_charges": [0], "transition_levels": []}, "structure": {"cell": {"a": 4.481, "c": 7.607}, "sites": [["K", "1a", 0, 0, 0], ["K", "1b", 0.5, 0.5, 0.2791], ["Mg", "2c", 0.5, 0, 0.645], ["As", "1a", 0, 0, 0.4495], ["P", "1b", 0.5, 0.5, 0.8278]], "relaxed_in": "r²SCAN+rVV10", "starting_structure": "a calculated one from the Open Quantum Materials Database"}, "ground_state": {"method": "r²SCAN+rVV10", "program": "our DFT code", "energy_above_hull_meV_per_atom": 2, "magnetic_order": "none"}, "notes_on_the_results": {"notes": ["The defect is neutral at every Fermi level, with no level found in the gap. No positive state was found to be stable in the gap. No negative state was found to be stable in the gap.", "Counting from the valence-band top, the study from r²SCAN+rVV10's energies, in the same gap, has no level in the gap.", "At a charge of 0, it has 4 Mg at 2.62 Å and 5 K at 3.44 to 3.47 Å, where As had 4 Mg at 2.69 Å and 5 K at 3.42 Å."], "on_the_method": {"known_error": "This sort of defect wasn't checked systematically, but donors' levels deeper than 0.1 eV were 0.3 eV from measured ones on average, and anion vacancies' 0.5 eV."}}, "run_times": {"this_property": ["Our DFT code, r²SCAN single point, 2 runs (6 atoms): 7 s (75 k-points) and 12 s (294 k-points) on 4 vCPUs (Intel Xeon).", "Our DFT code, r²SCAN single point with band energies, 3 runs (6 atoms): from 5 s (128 k-points, bands at 4 k-points) to 18 s (75 k-points, bands at 64 k-points) on 4 vCPUs, summing to 29 s.", "Our DFT code, HSE06 single point with band energies (6 atoms, 75 k-points, bands at 2 k-points): 14 s on 16 vCPUs (AMD EPYC).", "Our DFT code, r²SCAN DFPT Γ-point phonons, permittivity and Born charges with their ground state (6 atoms, 100 k-points, further k-points of its own for the field's response): 39 s on 4 vCPUs (AMD EPYC).", "pydefect, finite-size charge corrections, 16 runs: 2 to 3 s each on 4 vCPUs (AMD EPYC), summing to 40 s.", "Its runs, timed or not, include those on the perfect crystal, and the semilocal search for the defect's structures."]}}